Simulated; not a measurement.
{"formula": "WMoO6", "space_group": "R3m", "property": "lattice thermal conductivity", "of": {"temperature_K": 300}, "method": {"name": "harmonic phonons by finite displacements in r²SCAN", "program": "Our DFT code for the forces and phonopy 4.13 for the interpolation, with our own scripts for the force constants and sums", "known_error": "In our tests of r²SCAN, 11 of 136 crystals with a measured structure had an imaginary mode, and in 7 crystals whose lowest mode was at 20i to 73i cm⁻¹, VASP's lay within 9 cm⁻¹ of it."}, "notes": ["The values leave out spin–orbit coupling.", "The remaining notes are on the crystal's structure and ground state.", "The gap in r²SCAN is typically 20 to 30% too narrow, by our tests."], "caution": "Some of these results are doubtful; see the notes after them.", "values": {"conductivity_W_per_m_K": null}, "structure": {"cell": {"a": 5.403, "c": 13.37}, "sites": [["W", "3a", 0, 0, 0], ["Mo", "3a", 0, 0, 0.4995], ["O", "9b", 0.1656, 0.8344, 0.6045], ["O", "9b", 0.1663, 0.8337, 0.1048]], "relaxed_in": "r²SCAN", "starting_structure": "a calculated one from the Alexandria database"}, "ground_state": {"method": "r²SCAN", "program": "our DFT code", "energy_above_hull_meV_per_atom": 23, "magnetic_order": "none"}, "notes_on_the_results": {"notes": ["No conductivity was calculated, since the Boltzmann equation needs every phonon to be real.", "There are imaginary modes at 2 of the 4 wavevectors that were calculated. The lowest calculated mode is 50i cm⁻¹ at Γ. It has 100% of its kinetic energy on O, and moves the atoms mostly perpendicular to c. O moves furthest. So the crystal would distort at 0 K, unless zero-point motion prevents it. Heat can make such a structure stable, which harmonic phonons can't show.", "The remaining notes are on the crystal's structure and ground state.", "Another structure of this formula, one from our own calculations in space group Pmn2_1, lies 19 meV per atom below the crystal."]}, "run_times": {"this_property": ["Our DFT code, r²SCAN single point, 13 runs (8 atoms, 6×6×6 k-mesh): 8 to 24 s each on 4 vCPUs (AMD EPYC), summing to 4.1 min.", "Our DFT code, r²SCAN single point, 34 runs (16 atoms, 108 k-points): 8 to 19 s each on 16 vCPUs (AMD EPYC), summing to 7.1 min.", "Our DFT code, r²SCAN DFPT permittivity and Born charges with their ground state (8 atoms, 5×5×5 k-mesh, further k-points of its own for the field's response): 25 s on 4 vCPUs (AMD EPYC).", "phonopy, phonon spectrum and thermal properties from given force constants (8 atoms): 3 s on 4 vCPUs (AMD EPYC).", "phonopy, phonon density of states from given force constants (8 atoms): 3 s on 4 vCPUs (AMD EPYC).", "Together these used 2.2 vCPU-hours."]}}